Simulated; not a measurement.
{"formula": "Zr2MoRu", "space_group": "P4/mmm", "property": "Mössbauer parameters", "of": {"nucleus": "99Ru"}, "method": {"name": "r²SCAN", "program": "dft", "known_error": "In our tests its isomer shifts missed 11 measured ones by 0.06 mm/s on average, of a range of 1.9."}, "notes": ["The parameters are for atoms at rest. Velocities are for the γ ray of 89.4 keV. The coupling is eQVzz, for the excited level's tabulated quadrupole moment Q of +231 mb (Stone, IAEA, INDC(NDS)-0833, 2021).", "The isomer shift is against Ru metal, from the density at the nucleus by a straight line that is fitted to the measured shifts of 11 sites. Four of those are complex ions, which we calculated in salts of our own choice. We haven't compared this nucleus's calculated couplings with measured ones."], "structure": {"cell": {"a": 3.281, "c": 6.663}, "sites": [["Zr", "2g", 0, 0, 0.2548], ["Mo", "1c", 0.5, 0.5, 0], ["Ru", "1d", 0.5, 0.5, 0.5]], "relaxed_in": "r²SCAN", "starting_structure": "a calculated one from the Alexandria database"}, "values": {"sites": {"Ru": {"isomer_shift_mm_per_s": -0.07, "quadrupole_coupling_mm_per_s": -0.26, "Vzz_1e21_V_per_m2": -3.37, "asymmetry": 0, "Vzz_axis": "along c"}}}, "ground_state": {"method": "r²SCAN", "program": "dft", "energy_above_hull_meV_per_atom": 98, "magnetic_order": "none"}, "notes_on_the_results": {"notes": ["By Löwdin's projections, Ru's d orbitals hold 7.42 electrons, and dxy + dx²−y² − (dxz + dyz)/2 − dz² is 0.00, with z along the axis of Vzz. These counts move charge from anions to cations, so they compare only between sites with like neighbours, and to about 0.03 electron. A positive imbalance makes Vzz more positive, but uneven p orbitals, which aren't counted, often outweigh it."]}, "run_times": {"this_property": ["r²SCAN single point with electric field gradients (4 atoms, 13,824 k-points): 16 s on 16 vCPUs (AMD EPYC).", "r²SCAN single point with electric field gradients (4 atoms, 5,408 k-points): 15 s on 4 vCPUs (AMD EPYC).", "r²SCAN single point (4 atoms, 2,744 k-points): 14 s on 4 vCPUs (AMD EPYC).", "Together these used 6.2 vCPU-minutes."]}}